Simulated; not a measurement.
{"formula": "BaSrZnSe3", "space_group": "Pnma", "property": "refractive index and optical absorption", "method": {"name": "r²SCAN+rVV10 by independent particles, moved to HSE06's gap, without excitons, local fields, phonons or spin–orbit coupling", "program": "dft", "known_error": "In our tests on 54 crystals with direct gaps over 1.2 eV, it missed the refractive index measured below the gap by 3% on average, while Abbe numbers were about a quarter too high, and absorption near the edge was often only half the measured."}, "notes": ["The onsets share the error of HSE06's gap. In our tests on 150 semiconductors to which it gave 1 to 4 eV, HSE06 missed the measured gap by 0.3 eV on average, and was up to about 1 eV too narrow in ionic ones.", "The remaining notes are on the crystal's structure and ground state.", "The gap in r²SCAN+rVV10 is typically 20 to 30% too narrow, by our tests."], "caution": "Some of these results are doubtful; see the notes after them.", "structure": {"cell": {"a": 8.94, "b": 4.248, "c": 17.632}, "sites": [["Ba", "4c", 0.2436, 0.25, 0.0415], ["Sr", "4c", 0.077, 0.25, 0.7826], ["Zn", "4c", 0.1355, 0.25, 0.363], ["Se", "4c", 0, 0.25, 0.6025], ["Se", "4c", 0.1852, 0.25, 0.2267], ["Se", "4c", 0.3821, 0.25, 0.4215]], "relaxed_in": "r²SCAN+rVV10", "starting_structure": "a calculated one from the Open Quantum Materials Database"}, "values": {"refractive_index_at_long_wavelengths": 2.36, "electronic_permittivity": 5.55, "refractive_index_at_589_nm": 2.49, "refractive_index_at_589_nm_by_polarisation": {"along a": 2.49, "along b": 2.5, "along c": 2.49}, "birefringence_at_long_wavelengths": 0.005, "birefringence_at_589_nm": 0.008, "abbe_number": 13, "onset_of_direct_absorption_at_1_per_μm_eV": 3.04, "onset_above_band_gap_eV": 0.26, "onset_of_direct_absorption_at_10_per_μm_eV": 3.59, "direct_absorption_at_589_nm_per_μm": 0, "efficiency_of_an_ideal_solar_cell_0.5_μm_thick_by_direct_absorption_percent": 3.7}, "ground_state": {"method": "r²SCAN+rVV10", "program": "dft", "energy_above_hull_meV_per_atom": 16, "magnetic_order": "none"}, "notes_on_the_results": {"notes": ["Every transition is moved up by 0.49 eV, which makes the least direct gap 2.78 eV, as in HSE06. That is also its band gap.", "The transition across r²SCAN+rVV10's least direct gap, at Γ, is forbidden or nearly so: its Kane energy 2|p|²/m is under 0.01 eV. The first transition at that point whose mean Kane energy is 1 eV or more lies 0.23 eV higher.", "Some polarisation reaches 1 per μm at 3.02 eV, and at 3.20 eV all of them do, a spread of 0.18 eV. By axis, it is first reached at 3.03 eV along a, 3.20 eV along b and 3.02 eV along c.", "Up to 10 eV, the mean ε₂, smoothed by 0.1 eV, has a peak of 9.6 at 6.0 eV.", "Sunlight (AM1.5G) offers 3.2 mA/cm² above the band gap of 2.78 eV, of which a film 500 nm thick on a mirror, with no reflection at its front, absorbs 1.6. With only the radiative loss of a perfect absorber with that gap, a film's efficiency would be 3.7%.", "Spin–orbit coupling, which is left out, narrows the least direct gap by 0.12 eV, and may move the onsets by as much. The Abbe number would be lower, with the edge so near to blue light."]}, "run_times": {"this_property": ["HSE06 single point with band energies (24 atoms, 18 k-points, bands at 6 k-points): 44 s on 32 vCPUs (AMD EPYC).", "r²SCAN+rVV10 single point with independent-particle optics (24 atoms, 30 k-points, 319 bands, k·p interpolation between the k-points): 5.5 min on 4 vCPUs (AMD EPYC).", "r²SCAN+rVV10 single point with independent-particle optics (24 atoms, 30 k-points, 1 k-point for the optics, 84 empty bands): 40 s on 16 vCPUs (AMD EPYC).", "Together these used 56 vCPU-minutes."]}}